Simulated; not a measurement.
{"formula": "ZnTi4N3", "space_group": "P6_3/mmc", "property": "plasma frequency and Fermi velocity", "method": {"name": "r²SCAN", "program": "The DFT code and BoltzTraP2 26.3.1", "known_error": "In our tests on 28 metals, its plasma frequencies missed the measured ones by 13% in the median and were mostly too high, most of all in the magnets Fe and FeSn, at 1.7 and 2.6 times the measured."}, "notes": ["BoltzTraP2 interpolated the bands from 704 irreducible k-points. The sums over the Fermi surface are at 300 K, without spin–orbit coupling. The plasma frequency is Drude's, unscreened. All electrons are taken to have one mean free path λ, which isn't calculated. Correlations that make electrons heavier are left out."], "structure": {"cell": {"a": 2.993, "c": 23.133}, "sites": [["Zn", "2c", "1/3", "2/3", 0.25], ["Ti", "4e", 0, 0, 0.1547], ["Ti", "4f", "1/3", "2/3", 0.054], ["N", "2a", 0, 0, 0], ["N", "4f", "1/3", "2/3", 0.6065]], "relaxed_in": "r²SCAN", "starting_structure": "a calculated one from the Open Quantum Materials Database"}, "values": {"plasma_frequency_eV": 3.14, "rms_fermi_velocity_1e5_m_per_s": 2.81, "resistivity_times_mean_free_path_1e-16_ohm_m2": 14.8, "lowest_plasma_frequency_eV": 2.73, "highest_plasma_frequency_eV": 3.33, "resistivity_times_mean_free_path_along_best_axis_1e-16_ohm_m2": 13.0, "resistivity_times_mean_free_path_along_worst_axis_1e-16_ohm_m2": 20.9}, "ground_state": {"method": "r²SCAN", "program": "dft", "energy_above_hull_meV_per_atom": 26, "magnetic_order": "none"}, "notes_on_the_results": {"notes": ["The plasma frequency is 3.33 eV in the ab plane and 2.73 along c, with a root mean square of 3.14. On their own k-mesh, these sums have 0.54 states per eV and atom at the Fermi level.", "The resistivity times λ is 13.0 × 10⁻¹⁶ Ω m² in the ab plane and 20.9 along c, with a harmonic mean of 14.8."]}, "run_times": {"this_property": ["r²SCAN single point with band energies, 7 runs (16 atoms, 338 k-points): from 9 s (bands at 60 k-points) to 27 s (bands at 704 k-points) on 16 vCPUs (AMD EPYC), summing to 1.9 min.", "BoltzTraP2, band interpolation and Boltzmann transport, 4 runs (16 atoms, 8 bands): from 4 s (60 irreducible k-points) to 7 s (704 irreducible k-points) on 4 vCPUs (AMD EPYC), summing to 21 s.", "Together these used 33 vCPU-minutes."]}}